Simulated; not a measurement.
{"formula": "MgO", "crystal": "MgO", "space_group": "Fm-3m", "property": "how much a point defect lowers the lattice thermal conductivity", "of": {"defect": "Zn between the atoms", "charge": 0, "unpaired_electrons": 0, "masses_amu": {"Zn": 65.4}, "1e20_per_cm3_as_percent_of_the_atoms": 0.092}, "series": ["Defects between the atoms in MgO, at a charge of 0, as scatterers of heat", "Zn between the atoms in MgO, at each charge, as a scatterer of heat", "Zn between the atoms in different crystals, at a charge of 0, as a scatterer of heat"], "method": {"programs": "VASP 6.6.1 for the forces, phono3py 4.13 for three-phonon scattering and the Boltzmann equation, FourPhonon 1.3 for four-phonon scattering, and our own scripts for the sum over the three lowest branches, isotope scattering (by Tamura's formula), relaxations, force constants and T-matrix", "steps": ["The defect's spin and starting structure were taken from a separate search of ours in VASP, among several structures. By that search's energies in r²SCAN, set against HSE06's band edges, this is its stable charge for Fermi levels from 5.35 to 6.54 eV above the valence-band top, in a gap of 6.54 eV.", "It was relaxed in r²SCAN in supercells of 64 and 216 sites, and from r²SCAN's structure in HSE06 and in PBEsol in 64, each at that method's own lattice constants. Since one k-point can distort a defect in the small supercell, r²SCAN relaxed it there with 4 symmetric ones, and the force that one alone then leaves was taken out of the other two methods' relaxations. Its distances and stretching constants are given for the large supercell in r²SCAN, and for the small one in the other two.", "In each of those, force constants were calculated for the guest and its first neighbours, and for any far-moved or spin-bearing atoms and their neighbours, by moves of ±0.02 Å, with symmetry used for equivalent atoms. In r²SCAN's small supercell that was done for the nearest 18 atoms, out to about the second neighbours, and every method takes the outer ones' part from there. HSE06 and PBEsol take the change from the small supercell to the large one from r²SCAN. Further out, to about 8 Å, the change in the force constants comes from the defect's strain and the pure crystal's third-order constants.", "Each phonon's rate of scattering is the T-matrix's, which holds to all orders for one defect in an endless crystal (after Mingo and others, 2010). It's averaged over the defect's orientations, multiplied by the concentration, and added to the phonon's other rates. A rate that is given for a frequency is a weighted mean over the phonons within about 12% of it, each scaled to it as the fourth power (or within about 20% and as the square, for the pure crystal's). So near a sharp resonance it can be far from the rate at that very frequency. Mass and bonds interfere, so their separate parts don't add up to the whole. A resonance here is a frequency at which one scattering channel's phase shift rises through an odd multiple of π/2, where that channel scatters as strongly as it can. It may be sharp or very broad, and is counted only if the shift goes on by at least 0.1π before it falls back. The shifts are found with the crystal's spectrum smoothed over about 0.2% of its highest frequency, so a resonance that needs a sharper feature of that spectrum, such as a flat band's edge, isn't counted. In 200 tests on coarser grids of frequencies and wavevectors, 96% gave the same result within 3%. In the others the lowest resonance moved by up to 60%, or was found on only one grid.", "The pure crystal was relaxed in each method, at 0 K and with no thermal expansion. HSE06's was relaxed in r²SCAN with the hybrid's change in the forces and stress added, as found in a supercell of 64 atoms.", "Its harmonic force constants come from moving each atom by ±0.02 Å, in r²SCAN in a supercell of 216 atoms. HSE06's and PBEsol's are those, plus the method's own difference from r²SCAN in 64 atoms. Each supercell has one k-point, away from Γ, and a cutoff of 420 eV. The dipoles' long-range part has VASP's Born charges in PBEsol, and the electronic permittivity in r²SCAN from our DFT code. It's multiplied by 1.01 in HSE06 and 0.92 in PBEsol, as fitted to their distant force constants.", "Its third- and fourth-order constants were fitted to the forces in small, randomly shaken supercells, in r²SCAN and in PBEsol. HSE06 has no fit of its own. It takes r²SCAN's, with the third order multiplied by 0.98, the ratio of the two methods' cubic forces in one shaken supercell.", "The conductivity is the lattice's alone, with three-phonon, four-phonon and natural isotope scattering, and is a mean over directions unless one is named. Relaxation times were summed over a mesh of 29,791 wavevectors, except in the three lowest branches, which our own script summed over 6,000 distinct ones that crowd towards Γ. There the three- and four-phonon rates are interpolated, with the three-phonon ones near Γ calculated on meshes two and four times as fine. For longer waves than were calculated, both are taken to fall as the square of the frequency. What the full solution of the Boltzmann equation adds to the relaxation times' result was taken from a mesh of 9,261 wavevectors, and the tunnelling between branches was added."], "known_error": "This method missed our pass mark against measurements at 300 K. For 11 impurities that give few free carriers, r²SCAN's added thermal resistivity is typically off by a factor of 1.6, either way, where the mark was 1.5. The worst three are off by 2.5 to 3, and the conductivity itself typically by 22%. Of 21 pairs of their samples that differ clearly, 15 are in the right order. A twelfth impurity gave no result. No oxide or interstitial is in that check. The change in the force constants is cut off beyond the nearest atoms, in every method alike. Against r²SCAN's own forces for a frozen sound wave, on ten dopants, that put the bonds' part of the scattering off by about 10% in the middle of the acoustic band, and by a typical factor of 1.5 (2.7 at worst) at the lowest frequencies tested, either way. Against published calculations of 12 defects, r²SCAN's added resistivity is within 40% for nine. For three shallow dopants it's about two to four times smaller than theirs, which we haven't explained."}, "results": {"r²SCAN": {"mean_conductivity_at_300_K_W_per_m_K": {"pure": 50.4, "1e17 per cm³": 50.3, "1e18 per cm³": 49.7, "1e19 per cm³": 44.9, "1e20 per cm³": 26.7, "1e21 per cm³": 8.94}, "defects_per_cm3_that_lower_it_by": {"a tenth": 9e+18, "half": 1.2e+20}, "with_1e20_defects_per_cm3": {"fall_at_300_K_percent": 47, "added_thermal_resistivity_at_300_K_m_K_per_kW": 18, "conductivity_at_300_K_with_part_of_the_scattering_W_per_m_K": {"the change of the bonds alone, as if the guest had no mass": 27.8}, "other_conductivities_W_per_m_K": {"at 200 K": {"pure": 81.8, "with_defects": 34.0}, "at 400 K": {"pure": 36.0, "with_defects": 22.1}, "at 600 K": {"pure": 22.3, "with_defects": 16.0}, "with boundaries that limit free paths to 20 nm, at 300 K": {"pure": 19.7, "with_defects": 13.2}, "with boundaries that limit free paths to 100 nm, at 300 K": {"pure": 32.9, "with_defects": 18.3}, "with boundaries that limit free paths to 1000 nm, at 300 K": {"pure": 44.2, "with_defects": 22.7}}, "below_which_half_of_the_heat_is_carried_by_relaxation_times_at_300_K": {"frequency_THz": {"pure": 6.9}, "free_path_nm": {"pure": 33}}, "mean_scattering_rates_of_phonons_at_300_K_per_ns": {"2 THz": {"by_the_defects": 8.9, "by_their_bonds_alone": 5.0, "in_the_pure_crystal": 55}, "3 THz": {"by_the_defects": 440, "by_their_bonds_alone": 31, "in_the_pure_crystal": 140}, "4 THz": {"by_the_defects": 160, "by_their_bonds_alone": 300, "in_the_pure_crystal": 300}, "6 THz": {"by_the_defects": 280, "by_their_bonds_alone": 270, "in_the_pure_crystal": 330}, "8 THz": {"by_the_defects": 300, "by_their_bonds_alone": 290, "in_the_pure_crystal": 370}, "12 THz": {"by_the_defects": 310, "by_their_bonds_alone": 310, "in_the_pure_crystal": 540}}}, "lowest_resonance": {"frequency_THz": 3.0}, "the_guest's_neighbours": [{"to": "3 O", "distance_Å": 1.99, "stretching_constant_eV_per_Å2": 7.5}, {"to": "1 Mg", "distance_Å": 2.11, "stretching_constant_eV_per_Å2": 15.0}], "principal_stiffnesses_against_moving_that_atom_alone_eV_per_Å2": {"Zn": [11.3, 11.3, 25.0]}}, "HSE06": {"mean_conductivity_at_300_K_W_per_m_K": {"pure": 51.2, "1e17 per cm³": 51.1, "1e18 per cm³": 50.5, "1e19 per cm³": 45.6, "1e20 per cm³": 27.1, "1e21 per cm³": 9.07}, "defects_per_cm3_that_lower_it_by": {"a tenth": 8.9e+18, "half": 1.2e+20}, "with_1e20_defects_per_cm3": {"fall_at_300_K_percent": 47, "added_thermal_resistivity_at_300_K_m_K_per_kW": 17, "conductivity_at_300_K_with_part_of_the_scattering_W_per_m_K": {"the change of the bonds alone, as if the guest had no mass": 28.2}, "other_conductivities_W_per_m_K": {"at 200 K": {"pure": 83.3, "with_defects": 34.5}, "at 400 K": {"pure": 36.7, "with_defects": 22.4}, "at 600 K": {"pure": 22.6, "with_defects": 16.2}, "with boundaries that limit free paths to 20 nm, at 300 K": {"pure": 19.8, "with_defects": 13.2}, "with boundaries that limit free paths to 100 nm, at 300 K": {"pure": 33.2, "with_defects": 18.4}, "with boundaries that limit free paths to 1000 nm, at 300 K": {"pure": 44.8, "with_defects": 22.9}}, "below_which_half_of_the_heat_is_carried_by_relaxation_times_at_300_K": {"frequency_THz": {"pure": 6.8}, "free_path_nm": {"pure": 34}}, "mean_scattering_rates_of_phonons_at_300_K_per_ns": {"2 THz": {"by_the_defects": 8.7, "by_their_bonds_alone": 5.3, "in_the_pure_crystal": 53}, "3 THz": {"by_the_defects": 420, "by_their_bonds_alone": 33, "in_the_pure_crystal": 130}, "4 THz": {"by_the_defects": 180, "by_their_bonds_alone": 330, "in_the_pure_crystal": 290}, "6 THz": {"by_the_defects": 300, "by_their_bonds_alone": 280, "in_the_pure_crystal": 330}, "8 THz": {"by_the_defects": 290, "by_their_bonds_alone": 290, "in_the_pure_crystal": 370}, "12 THz": {"by_the_defects": 310, "by_their_bonds_alone": 320, "in_the_pure_crystal": 540}}}, "lowest_resonance": {"frequency_THz": 3.0}, "the_guest's_neighbours": [{"to": "3 O"}, {"to": "1 Mg", "distance_Å": 2.1, "stretching_constant_eV_per_Å2": 15.5}], "principal_stiffnesses_against_moving_that_atom_alone_eV_per_Å2": {"Zn": [11.7, 11.7, 24.3]}}, "PBEsol": {"mean_conductivity_at_300_K_W_per_m_K": {"pure": 50.5, "1e17 per cm³": 50.5, "1e18 per cm³": 49.9, "1e19 per cm³": 45.2, "1e20 per cm³": 26.8, "1e21 per cm³": 8.76}, "defects_per_cm3_that_lower_it_by": {"a tenth": 9.3e+18, "half": 1.2e+20}, "with_1e20_defects_per_cm3": {"fall_at_300_K_percent": 47, "added_thermal_resistivity_at_300_K_m_K_per_kW": 18, "conductivity_at_300_K_with_part_of_the_scattering_W_per_m_K": {"the change of the bonds alone, as if the guest had no mass": 27.7}, "other_conductivities_W_per_m_K": {"at 200 K": {"pure": 81.1, "with_defects": 33.8}, "at 400 K": {"pure": 36.2, "with_defects": 22.2}, "at 600 K": {"pure": 22.3, "with_defects": 16.0}, "with boundaries that limit free paths to 20 nm, at 300 K": {"pure": 20.0, "with_defects": 13.3}, "with boundaries that limit free paths to 100 nm, at 300 K": {"pure": 33.5, "with_defects": 18.5}, "with boundaries that limit free paths to 1000 nm, at 300 K": {"pure": 44.8, "with_defects": 22.9}}, "below_which_half_of_the_heat_is_carried_by_relaxation_times_at_300_K": {"frequency_THz": {"pure": 6.9}, "free_path_nm": {"pure": 30}}, "mean_scattering_rates_of_phonons_at_300_K_per_ns": {"2 THz": {"by_the_defects": 9.8, "by_their_bonds_alone": 6.0, "in_the_pure_crystal": 55}, "3 THz": {"by_the_defects": 380, "by_their_bonds_alone": 33, "in_the_pure_crystal": 150}, "4 THz": {"by_the_defects": 140, "by_their_bonds_alone": 230, "in_the_pure_crystal": 290}, "6 THz": {"by_the_defects": 300, "by_their_bonds_alone": 300, "in_the_pure_crystal": 310}, "8 THz": {"by_the_defects": 270, "by_their_bonds_alone": 270, "in_the_pure_crystal": 350}, "12 THz": {"by_the_defects": 320, "by_their_bonds_alone": 320, "in_the_pure_crystal": 550}}}, "lowest_resonance": {"frequency_THz": 3.2}, "the_guest's_neighbours": [{"to": "3 O"}, {"to": "1 Mg", "distance_Å": 2.11, "stretching_constant_eV_per_Å2": 14.7}], "principal_stiffnesses_against_moving_that_atom_alone_eV_per_Å2": {"Zn": [11.1, 11.1, 22.4]}}}, "structure": {"host": {"cell_in_Å": {"r²SCAN": {"a": 4.193}, "HSE06": {"a": 4.197}, "PBEsol": {"a": 4.208}}, "sites_in_r²SCAN": [["Mg", "4a", 0.0, 0.0, 0.0], ["O", "4b", 0.5, 0.5, 0.5]], "starting_structure": "a measured one from the Crystallography Open Database"}, "the_guest's_place_in_r²SCAN_as_fractions_of_the_cell": [0.385, 0.884, 0.615], "nearby_atoms_in_r²SCAN_in_Å_from_the_guest_with_x_along_a_and_y_in_the_plane_of_a_and_b": [["Zn", 0.0, 0.0, 0.0], ["O", 0.41, 0.41, 1.9], ["O", -1.9, 0.41, -0.41], ["O", 0.41, -1.9, -0.41], ["Mg", 1.22, 1.22, -1.22], ["Mg", -1.73, 0.48, 1.73], ["Mg", 0.48, -1.73, 1.73], ["Mg", -1.73, -1.73, -0.48], ["O", -1.64, -1.64, 1.64], ["O", 0.57, 2.86, -0.57], ["O", 2.86, 0.57, -0.57], ["O", 0.57, 0.57, -2.86], ["Mg", 0.48, 2.54, 1.58], ["Mg", -1.58, 2.54, -0.48], ["Mg", 2.54, 0.48, 1.58], ["Mg", -1.58, 0.48, -2.54], ["Mg", 2.54, -1.58, -0.48], ["Mg", 0.48, -1.58, -2.54]]}, "notes": {"on all the methods": ["These values are for this defect alone, spread at random, with no clusters or precipitates. The higher concentrations may be far more than the crystal can dissolve.", "Spin–orbit coupling is left out.", "In r²SCAN, the added resistivity at 1e20 per cm³ changes by 0.91% without the finest mesh of wavevectors, by relaxation times, and by 2.4% if the second neighbours' own force constants come from the strain alone.", "The pure crystal's own force constants and scattering rates were calculated once beforehand, in 138 core-hours, which the runs below leave out."]}, "run_times": ["r²SCAN relaxation in VASP, 4 runs (65 to 217 atoms): 117 to 1,598 s each on 32 vCPUs (AMD EPYC, Intel Xeon).", "r²SCAN relaxation in VASP (65 atoms): 298 s on 16 vCPUs (Intel Xeon).", "r²SCAN force constants in VASP (65 atoms): 1,086 s on 16 vCPUs (Intel Xeon).", "the change in the force constants, and the supercell's stability, 4 runs: 2 s each on 4 vCPUs (AMD EPYC, Intel Xeon).", "r²SCAN force constants in VASP, 3 runs (217 atoms): 1,351 to 2,099 s each on 32 vCPUs (AMD EPYC, Intel Xeon).", "the T-matrix, and the Boltzmann equation in phono3py, 3 runs: 298 to 423 s each on 16 vCPUs (AMD EPYC, Intel Xeon).", "the scattering's phase shifts, for any resonances, 3 runs: 61 to 69 s each on 16 vCPUs (AMD EPYC, Intel Xeon).", "HSE06 relaxation in VASP (65 atoms): 319 s on 16 vCPUs (AMD EPYC).", "HSE06 force constants in VASP (65 atoms): 2,163 s on 16 vCPUs (AMD EPYC).", "PBEsol relaxation in VASP (65 atoms): 70 s on 16 vCPUs (Intel Xeon).", "PBEsol force constants in VASP (65 atoms): 478 s on 16 vCPUs (AMD EPYC)."]}